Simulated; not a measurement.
{"formula": "Sr2AgSi", "space_group": "R3m", "property": "optical response and colour of a metal", "method": {"name": "r²SCAN+rVV10", "program": "dft", "known_error": "In our tests on 21 metals, its reflectance near 633 nm missed the measured one by 4 percentage points in the median, but by 19 to 28 in copper, TiN and AuAl₂, and in an earlier test by 38 in VN."}, "notes": ["The spectrum is that of independent particles, without local fields or spin–orbit coupling. The free electrons' damping isn't calculated, but taken as 0.1 eV. The transitions between bands are smeared by 0.1 eV, and their lifetimes, which would smooth peaks and dips, are left out.", "A reflectance is a flat surface's at normal incidence, and the colour is that of its mirror reflection in daylight. They and ε are means over polarisations. The film is free-standing and has that mean ε, and the sunlight is AM1.5G. The sphere is far smaller than the wavelength, and a value for a range is a mean over photon energy. The dip is the lowest clear local minimum from 390 to 750 nm, and its place is only rough.", "r²SCAN+rVV10 puts the filled d bands of Ag too high, so any transitions from them begin too low, in a true metal by some tenths of an eV. These are the figures of the magnetic order that is given, and can change much with that order. The plasma energy and colour can be far off if the moments are false. Local fields would change ε most for light polarised perpendicular to its layers.", "The lowest plasmon is taken as the first energy at which ε₁ rises through zero with an ε₂ under 2, or under 5 if that zero is sharp. The strongest peak of energy loss can lie far higher. Over 8 eV ε₁ often grazes zero, so the plasmon can be many eV wide, and another zero could have counted. Its energy hasn't been tested against measurement."], "caution": "The crystal's structure or ground state is in some doubt; see the notes after the results.", "structure": {"cell": {"a": 4.473, "c": 23.773}, "sites": [["Sr", "3a", 0, 0, 0], ["Sr", "3a", 0, 0, 0.1693], ["Ag", "3a", 0, 0, 0.4177], ["Si", "3a", 0, 0, 0.7522]], "relaxed_in": "r²SCAN+rVV10", "starting_structure": "a calculated one from the Alexandria database"}, "values": {"unscreened_plasma_energy_of_free_electrons_eV": 2.6, "least_unscreened_plasma_energy_over_polarisations_eV": 1.98, "polarisation_of_plasmon_and_onset": "across c", "lowest_plasmon_eV": 8.49, "interband_onset_eV": null, "reflectance_percent": {"450 nm": 42, "550 nm": 41, "633 nm": 37, "650 nm": 37}, "permittivity_at_633_nm": {"ε1": 1.9, "ε2": 7.9}, "dip_in_reflectance": {"wavelength_nm": 660, "reflectance_percent": 36}, "interband_ε2": {"0.5 eV": 28, "0.75 eV": 20, "1 eV": 14, "1.25 eV": 20, "1.5 eV": 12, "2 eV": 8.4, "3 eV": 4.7, "5 eV": 3.8}, "colour_CIELAB": {"L*": 70, "a*": -1, "b*": 0, "C*": 1}, "sunlight_absorbed_by_an_opaque_piece_percent": 53, "daylight_through_a_10_nm_film_percent": 44, "width_of_hyperbolic_range_eV": 0.0, "absorption_of_a_small_sphere_in_water_um2_per_um3": {"400 to 700 nm": 29, "700 to 1350 nm": 11}, "mean_interband_ε2_from_800_to_2500_nm": 18}, "ground_state": {"method": "r²SCAN+rVV10", "program": "dft", "energy_above_hull_meV_per_atom": 92, "magnetic_order": "ferromagnetic", "kind_of_order_is_decided_in_this_method": false}, "notes_on_the_results": {"notes": ["The free electrons' plasma energy is 2.60 eV (2.9 across c and 2.0 along c). The plasmon is given for light polarised across c, where the crystal conducts best. That polarisation's ε₁ first rises through zero at 0.97 eV, but with an ε₂ of 16 that is too damped to count as a plasmon. The lowest zero that is sharp, or has little loss, is the plasmon at 8.49 eV. By axis, the lowest plasmons are: none under 8 eV (a zero at 0.97 eV is too damped) across c and 7.56 eV (a zero at 0.65 eV is too damped) along c.", "Up to 8 eV, the mean ε₂ of the transitions between bands has local peaks of 21 at 1.2 eV and 9.5 at 2.2 eV. For light polarised across c, the ε₂ of the transitions between bands is already over 1 at 0.3 eV, the lowest energy that is looked at, so no onset is given. A clear window, in which it stays under 1 just above the plasmon, is looked for only where the plasmon lies under 5 eV.", "At 633 nm, by axis, ε is 4.1 + 8.5i across c and −2.3 + 6.6i along c. Depending on the polarisation, it reflects 34% across c and 45% along c, a contrast of 11 points.", "Between 0.5 and 5 eV, a small sphere of it in water absorbs with its most prominent peak at 3.44 eV, where its cross-section for each volume is 61 μm² per μm³ and ε is −1.6 + 3.6i for the polarisation that absorbs most. The sphere's plasmon needs ε₁ near −3.5 and a small ε₂.", "From 2.43 eV to 4.08 eV, ε₁ is negative for one polarisation and positive for another, and that is the widest of several such stretches. But to count as hyperbolic it has to be larger in size than ε₂ in both, and no such range is 0.05 eV wide. Within that stretch it comes nearest at 3.08 eV, where ε is −3.2 + 5.2i across c and 3.0 + 2.7i along c.", "The remaining notes are on the crystal's structure and ground state.", "The magnetic order is undecided, since no order with opposed spins was tried. DFT often gives a metal weak moments that the real one lacks, so this one's may not be real."]}, "run_times": {"this_property": ["r²SCAN+rVV10 single point with independent-particle optics (4 atoms, 1,728 k-points, 70 bands, k·p interpolation between the k-points, spin-polarised): 1.9 min on 16 vCPUs (Intel Xeon)."]}}